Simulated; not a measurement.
{"formula": "Ti3PN", "space_group": "Cmcm", "property": "Bader charges", "method": {"name": "r²SCAN, with Bader's analysis of the density", "program": "our DFT code", "known_error": "In our tests on over 100 crystals, our DFT code's and VASP's mean charges of an element differed by 0.01 e in the median, and by about 0.3 e at most, in perchlorates, where our DFT code's match a calculation with all the electrons."}, "notes": ["Sites are numbered by element in the order of the structure's list, and are given only where an element's atoms differ by 0.05 e or more.", "A Bader charge is not an oxidation state: in a salt it's usually smaller, and in an alloy it also counts how the atoms share the space.", "Our own script averages the atoms' charges, and gives any maximum of the density on a bond between two like atoms of a non-metal or metalloid to those atoms.", "Electrons between the atoms, as in an electride, count as an atom's unless the density has a maximum there."], "structure": {"cell": {"a": 3.195, "b": 10.114, "c": 7.788}, "sites": [["Ti", "4c", 0, 0.0592, 0.25], ["Ti", "8f", 0, 0.366, 0.0545], ["P", "4c", 0, 0.7441, 0.25], ["N", "4a", 0, 0, 0]], "relaxed_in": "r²SCAN", "starting_structure": "a calculated one, made by putting other elements into a structure from the Materials Project or the Crystallography Open Database and relaxing it with the learned potential PET-OMat"}, "values": {"mean_charges_e": {"Ti": 1.29, "P": -1.98, "N": -1.89}, "charges_of_unlike_sites_e": {"Ti1": 1.34, "Ti2": 1.26}, "mean_basin_volumes_Å3": {"Ti": 10.3, "P": 20.5, "N": 11.5}}, "ground_state": {"method": "r²SCAN", "program": "our DFT code", "energy_above_hull_meV_per_atom": 0, "magnetic_order": "none"}, "run_times": {"this_property": ["Our DFT code, r²SCAN single point with Bader charges (10 atoms, 800 k-points): 21 s on 4 vCPUs (AMD EPYC)."]}}